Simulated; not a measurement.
{"formula": "LiH2AsO4", "space_group": "Pna2_1", "property": "Raman spectrum", "method": {"name": "harmonic modes at Γ, from force constants, Born charges and Raman tensors by perturbation theory in r²SCAN, with Placzek's formula for a powder's areas at 532 nm and 300 K, off resonance", "program": "The DFT code, with our own scripts for the modes, their symmetries and their areas", "known_error": "In our tests on 40 insulators, half of 110 measured Raman lines were met within 1.4%, and nine in ten within 7%; the line of largest area was the one that is measured strongest in 8 of 10 crystals (whose spectra we took from memory), and no efficiency was set against a measured one."}, "notes": ["Strongest means of largest area. Widths aren't calculated, and a narrow line may stand taller.", "Only a few kinds of bond are examined in naming a mode's motion, so it may also stretch others.", "Stability away from Γ wasn't calculated.", "The remaining notes are on the crystal's structure and ground state.", "The gap in r²SCAN is typically 20 to 30% too narrow, by our tests."], "caution": "Some of these results are doubtful; see the notes after them.", "structure": {"cell": {"a": 6.401, "b": 7.711, "c": 7.308}, "sites": [["Li", "4a", 0.0182, 0.2148, 0], ["H", "4a", 0.016, 0.8786, 0.0574], ["H", "4a", 0.0168, 0.3633, 0.3276], ["As", "4a", 0.1976, 0.5799, 0.1739], ["O", "4a", 0.0596, 0.0114, 0.5971], ["O", "4a", 0.0785, 0.3808, 0.2001], ["O", "4a", 0.0778, 0.691, 0.0097], ["O", "4a", 0.2191, 0.6864, 0.3694]], "relaxed_in": "r²SCAN", "starting_structure": "a measured one from the Crystallography Open Database"}, "values": {"lines_allowed_by_symmetry": 93, "strongest_line_cm-1": 819, "strongest_line_percent_of_area": 13, "strongest_line_efficiency_1e-9_per_cm_per_sr": 48, "total_efficiency_1e-9_per_cm_per_sr": 390, "lines": [{"frequency_cm-1": 68, "symmetry": "B1", "area_percent_of_strongest": 1, "kinetic_energy_and_motion": "O 71%, As 27%"}, {"frequency_cm-1": 69, "symmetry": "A2", "area_percent_of_strongest": 4, "kinetic_energy_and_motion": "As 55%, O 44%; shifts H₂AsO₄ groups"}, {"frequency_cm-1": 75, "symmetry": "A1", "area_percent_of_strongest": 7, "kinetic_energy_and_motion": "O 54%, As 43%; shifts H₂AsO₄ groups"}, {"frequency_cm-1": 87, "symmetry": "A1", "area_percent_of_strongest": 2, "kinetic_energy_and_motion": "O 69%, As 29%; shifts H₂AsO₄ groups"}, {"frequency_cm-1": 89, "symmetry": "B2", "area_percent_of_strongest": 4, "kinetic_energy_and_motion": "O 56%, As 41%; shifts H₂AsO₄ groups"}, {"frequency_cm-1": 102, "symmetry": "B1", "area_percent_of_strongest": "<1", "kinetic_energy_and_motion": "O 78%, As 16%; turns H₂AsO₄ groups"}, {"frequency_cm-1": 103, "symmetry": "A2", "area_percent_of_strongest": 1, "kinetic_energy_and_motion": "O 63%, As 32%"}, {"frequency_cm-1": 106, "symmetry": "B2", "area_percent_of_strongest": 3, "kinetic_energy_and_motion": "O 72%, As 26%"}, {"frequency_cm-1": 115, "symmetry": "A2", "area_percent_of_strongest": "<1", "kinetic_energy_and_motion": "O 50%, As 48%; shifts H₂AsO₄ groups"}, {"frequency_cm-1": 125, "symmetry": "A1", "area_percent_of_strongest": 1, "kinetic_energy_and_motion": "O 79%; turns H₂AsO₄ groups"}, {"frequency_cm-1": 126, "symmetry": "B2", "area_percent_of_strongest": "<1", "kinetic_energy_and_motion": "O 69%, As 27%"}, {"frequency_cm-1": 128, "symmetry": "A2", "area_percent_of_strongest": 8, "kinetic_energy_and_motion": "O 64%, As 33%"}, {"frequency_cm-1": 150, "symmetry": "B2", "area_percent_of_strongest": "<1", "kinetic_energy_and_motion": "O 85%; turns H₂AsO₄ groups"}, {"frequency_cm-1": 157, "symmetry": "B1", "area_percent_of_strongest": "<1", "kinetic_energy_and_motion": "O 84%; turns H₂AsO₄ groups"}, {"frequency_cm-1": 158, "symmetry": "A1", "area_percent_of_strongest": 2, "kinetic_energy_and_motion": "O 70%, As 24%"}, {"frequency_cm-1": 172, "symmetry": "B1", "area_percent_of_strongest": 4, "kinetic_energy_and_motion": "O 49%, As 46%; shifts H₂AsO₄ groups"}, {"frequency_cm-1": 193, "symmetry": "A2", "area_percent_of_strongest": 2, "kinetic_energy_and_motion": "O 95%; turns H₂AsO₄ groups"}, {"frequency_cm-1": 205, "symmetry": "B2", "area_percent_of_strongest": "<1", "kinetic_energy_and_motion": "O 68%, As 16%; turns H₂AsO₄ groups"}, {"frequency_cm-1": 218, "symmetry": "A2", "area_percent_of_strongest": "<1", "kinetic_energy_and_motion": "O 79%, As 15%; turns H₂AsO₄ groups"}, {"frequency_cm-1": 221, "symmetry": "A1", "area_percent_of_strongest": 4, "kinetic_energy_and_motion": "O 78%, As 17%"}, {"frequency_cm-1": 225, "symmetry": "B1", "area_percent_of_strongest": 4, "kinetic_energy_and_motion": "O 65%, As 18%"}, {"frequency_cm-1": 261, "symmetry": "A1", "area_percent_of_strongest": 8, "kinetic_energy_and_motion": "O 74%, Li 22%; bends H₂AsO₄ groups"}, {"frequency_cm-1": 270, "symmetry": "A2", "area_percent_of_strongest": "<1", "kinetic_energy_and_motion": "O 84%; bends H₂AsO₄ groups"}, {"frequency_cm-1": 281, "symmetry": "B1", "area_percent_of_strongest": "<1", "kinetic_energy_and_motion": "O 75%, Li 19%; bends H₂AsO₄ groups"}, {"frequency_cm-1": 283, "symmetry": "A1", "area_percent_of_strongest": 5, "kinetic_energy_and_motion": "O 63%, Li 21%; bends H₂AsO₄ groups"}, {"frequency_cm-1": 288, "symmetry": "A1", "area_percent_of_strongest": 7, "kinetic_energy_and_motion": "O 65%, As 22%; bends H₂AsO₄ groups"}, {"frequency_cm-1": 290, "symmetry": "B1", "area_percent_of_strongest": 3, "kinetic_energy_and_motion": "O 79%, As 15%; bends H₂AsO₄ groups"}, {"frequency_cm-1": 292, "symmetry": "B2", "area_percent_of_strongest": 4, "kinetic_energy_and_motion": "O 87%; bends H₂AsO₄ groups"}, {"frequency_cm-1": 295, "symmetry": "A2", "area_percent_of_strongest": 8, "kinetic_energy_and_motion": "O 47%, Li 39%; bends H₂AsO₄ groups"}, {"frequency_cm-1": 308, "symmetry": "B1", "area_percent_of_strongest": 6, "kinetic_energy_and_motion": "O 60%, Li 29%; bends H₂AsO₄ groups"}, {"frequency_cm-1": 317, "symmetry": "B2", "area_percent_of_strongest": 12, "kinetic_energy_and_motion": "O 66%, Li 21%; bends H₂AsO₄ groups"}, {"frequency_cm-1": 323, "symmetry": "B1", "area_percent_of_strongest": "<1", "kinetic_energy_and_motion": "O 56%, Li 23%, As 20%; bends H₂AsO₄ groups"}, {"frequency_cm-1": 335, "symmetry": "A2", "area_percent_of_strongest": 14, "kinetic_energy_and_motion": "O 55%, Li 32%; bends H₂AsO₄ groups"}, {"frequency_cm-1": 346, "symmetry": "A1", "area_percent_of_strongest": 31, "kinetic_energy_and_motion": "O 62%, Li 30%; bends H₂AsO₄ groups"}, {"frequency_cm-1": 366, "symmetry": "B2", "area_percent_of_strongest": 4, "kinetic_energy_and_motion": "O 50%, As 24%, Li 20%; bends H₂AsO₄ groups"}, {"frequency_cm-1": 367, "symmetry": "B1", "area_percent_of_strongest": 16, "kinetic_energy_and_motion": "O 53%, Li 30%; bends H₂AsO₄ groups"}, {"frequency_cm-1": 371, "symmetry": "B2", "area_percent_of_strongest": 6, "kinetic_energy_and_motion": "O 63%, Li 26%; bends H₂AsO₄ groups"}, {"frequency_cm-1": 386, "symmetry": "A2", "area_percent_of_strongest": 5, "kinetic_energy_and_motion": "O 61%, Li 36%"}, {"frequency_cm-1": 409, "symmetry": "A1", "area_percent_of_strongest": 6, "kinetic_energy_and_motion": "O 59%, As 20%, Li 18%; bends H₂AsO₄ groups"}, {"frequency_cm-1": 419, "symmetry": "B2", "area_percent_of_strongest": 2, "kinetic_energy_and_motion": "O 68%, Li 28%; bends H₂AsO₄ groups"}, {"frequency_cm-1": 419, "symmetry": "A2", "area_percent_of_strongest": 3, "kinetic_energy_and_motion": "O 75%; bends H₂AsO₄ groups"}, {"frequency_cm-1": 439, "symmetry": "B2", "area_percent_of_strongest": 3, "kinetic_energy_and_motion": "Li 49%, O 43%"}, {"frequency_cm-1": 440, "symmetry": "A1", "area_percent_of_strongest": 2, "kinetic_energy_and_motion": "Li 64%, O 34%"}, {"frequency_cm-1": 442, "symmetry": "A2", "area_percent_of_strongest": "<1", "kinetic_energy_and_motion": "Li 50%, O 45%"}, {"frequency_cm-1": 448, "symmetry": "B1", "area_percent_of_strongest": "<1", "kinetic_energy_and_motion": "Li 62%, O 35%"}, {"frequency_cm-1": 457, "symmetry": "A1", "area_percent_of_strongest": 4, "kinetic_energy_and_motion": "Li 57%, O 39%"}, {"frequency_cm-1": 460, "symmetry": "B2", "area_percent_of_strongest": 2, "kinetic_energy_and_motion": "Li 77%, O 19%"}, {"frequency_cm-1": 477, "symmetry": "B1", "area_percent_of_strongest": 1, "kinetic_energy_and_motion": "Li 50%, O 45%"}, {"frequency_cm-1": 482, "symmetry": "A2", "area_percent_of_strongest": "<1", "kinetic_energy_and_motion": "Li 70%, O 22%"}, {"frequency_cm-1": 497, "symmetry": "B2", "area_percent_of_strongest": "<1", "kinetic_energy_and_motion": "Li 49%, O 44%"}, {"frequency_cm-1": 500, "symmetry": "A1", "area_percent_of_strongest": 2, "kinetic_energy_and_motion": "Li 49%, O 44%"}, {"frequency_cm-1": 511, "symmetry": "B1", "area_percent_of_strongest": 2, "kinetic_energy_and_motion": "Li 50%, O 40%"}, {"frequency_cm-1": 537, "symmetry": "A2", "area_percent_of_strongest": 6, "kinetic_energy_and_motion": "O 53%, Li 43%"}, {"frequency_cm-1": 730, "symmetry": "B1", "area_percent_of_strongest": 10, "kinetic_energy_and_motion": "O 77%, As 19%; stretches As–O"}, {"frequency_cm-1": 739, "symmetry": "A1", "area_percent_of_strongest": 39, "kinetic_energy_and_motion": "O 80%, As 16%; stretches As–O"}, {"frequency_cm-1": 741, "symmetry": "B2", "area_percent_of_strongest": 6, "kinetic_energy_and_motion": "O 85%; stretches As–O"}, {"frequency_cm-1": 751, "symmetry": "A2", "area_percent_of_strongest": 6, "kinetic_energy_and_motion": "O 83%; stretches As–O"}, {"frequency_cm-1": 763, "symmetry": "A2", "area_percent_of_strongest": 9, "kinetic_energy_and_motion": "O 81%, As 17%; stretches As–O"}, {"frequency_cm-1": 765, "symmetry": "B2", "area_percent_of_strongest": 6, "kinetic_energy_and_motion": "O 80%, As 16%; stretches As–O antisymmetrically"}, {"frequency_cm-1": 765, "symmetry": "B1", "area_percent_of_strongest": 3, "kinetic_energy_and_motion": "O 87%; stretches As–O"}, {"frequency_cm-1": 767, "symmetry": "A1", "area_percent_of_strongest": 21, "kinetic_energy_and_motion": "O 76%, As 17%; stretches As–O"}, {"frequency_cm-1": 819, "symmetry": "A1", "area_percent_of_strongest": 100, "kinetic_energy_and_motion": "O 51%, H 43%; stretches As–O"}, {"frequency_cm-1": 843, "symmetry": "B1", "area_percent_of_strongest": 16, "kinetic_energy_and_motion": "H 84%; bends H₂AsO₄ groups"}, {"frequency_cm-1": 845, "symmetry": "A2", "area_percent_of_strongest": "<1", "kinetic_energy_and_motion": "H 52%, O 40%"}, {"frequency_cm-1": 846, "symmetry": "A1", "area_percent_of_strongest": 68, "kinetic_energy_and_motion": "H 52%, O 43%"}, {"frequency_cm-1": 857, "symmetry": "B2", "area_percent_of_strongest": 1, "kinetic_energy_and_motion": "H 93%; bends H₂AsO₄ groups"}, {"frequency_cm-1": 868, "symmetry": "A2", "area_percent_of_strongest": "<1", "kinetic_energy_and_motion": "H 49%, O 44%"}, {"frequency_cm-1": 869, "symmetry": "B1", "area_percent_of_strongest": 5, "kinetic_energy_and_motion": "O 63%, H 22%; stretches As–O"}, {"frequency_cm-1": 877, "symmetry": "B2", "area_percent_of_strongest": 2, "kinetic_energy_and_motion": "O 74%, As 19%; stretches As–O"}, {"frequency_cm-1": 895, "symmetry": "B2", "area_percent_of_strongest": 11, "kinetic_energy_and_motion": "O 84%; stretches As–O"}, {"frequency_cm-1": 898, "symmetry": "A1", "area_percent_of_strongest": 17, "kinetic_energy_and_motion": "O 79%, As 17%; stretches As–O"}, {"frequency_cm-1": 900, "symmetry": "A2", "area_percent_of_strongest": 1, "kinetic_energy_and_motion": "O 78%, As 17%; stretches As–O"}, {"frequency_cm-1": 919, "symmetry": "B1", "area_percent_of_strongest": 1, "kinetic_energy_and_motion": "O 81%, As 17%; stretches As–O"}, {"frequency_cm-1": 972, "symmetry": "A2", "area_percent_of_strongest": "<1", "kinetic_energy_and_motion": "H 88%; bends H₂AsO₄ groups"}, {"frequency_cm-1": 976, "symmetry": "A1", "area_percent_of_strongest": 1, "kinetic_energy_and_motion": "H 89%; bends H₂AsO₄ groups"}, {"frequency_cm-1": 981, "symmetry": "B2", "area_percent_of_strongest": 2, "kinetic_energy_and_motion": "H 89%; bends H₂AsO₄ groups"}, {"frequency_cm-1": 985, "symmetry": "B1", "area_percent_of_strongest": "<1", "kinetic_energy_and_motion": "H 81%, O 16%; bends H₂AsO₄ groups"}, {"frequency_cm-1": 1296, "symmetry": "B1", "area_percent_of_strongest": "<1", "kinetic_energy_and_motion": "H 94%; bends H₂AsO₄ groups"}, {"frequency_cm-1": 1298, "symmetry": "B2", "area_percent_of_strongest": "<1", "kinetic_energy_and_motion": "H 93%; bends H₂AsO₄ groups"}, {"frequency_cm-1": 1307, "symmetry": "A1", "area_percent_of_strongest": 3, "kinetic_energy_and_motion": "H 92%; bends H₂AsO₄ groups"}, {"frequency_cm-1": 1311, "symmetry": "A2", "area_percent_of_strongest": "<1", "kinetic_energy_and_motion": "H 95%; bends H₂AsO₄ groups"}, {"frequency_cm-1": 1313, "symmetry": "A1", "area_percent_of_strongest": "<1", "kinetic_energy_and_motion": "H 94%; bends H₂AsO₄ groups"}, {"frequency_cm-1": 1317, "symmetry": "A2", "area_percent_of_strongest": 2, "kinetic_energy_and_motion": "H 93%; bends H₂AsO₄ groups"}, {"frequency_cm-1": 1319, "symmetry": "B2", "area_percent_of_strongest": "<1", "kinetic_energy_and_motion": "H 94%; bends H₂AsO₄ groups"}, {"frequency_cm-1": 1329, "symmetry": "B1", "area_percent_of_strongest": "<1", "kinetic_energy_and_motion": "H 92%; bends H₂AsO₄ groups"}, {"frequency_cm-1": 2598, "symmetry": "A1", "area_percent_of_strongest": 60, "kinetic_energy_and_motion": "H 93%; stretches O–H"}, {"frequency_cm-1": 2600, "symmetry": "B2", "area_percent_of_strongest": 20, "kinetic_energy_and_motion": "H 93%; stretches O–H"}, {"frequency_cm-1": 2621, "symmetry": "A2", "area_percent_of_strongest": 20, "kinetic_energy_and_motion": "H 92%; stretches O–H"}, {"frequency_cm-1": 2671, "symmetry": "B1", "area_percent_of_strongest": 33, "kinetic_energy_and_motion": "H 93%; stretches O–H"}, {"frequency_cm-1": 2735, "symmetry": "A1", "area_percent_of_strongest": 84, "kinetic_energy_and_motion": "H 93%; stretches O–H"}, {"frequency_cm-1": 2776, "symmetry": "B1", "area_percent_of_strongest": 6, "kinetic_energy_and_motion": "H 93%; stretches O–H"}, {"frequency_cm-1": 2792, "symmetry": "A2", "area_percent_of_strongest": 21, "kinetic_energy_and_motion": "H 94%; stretches O–H"}, {"frequency_cm-1": 2854, "symmetry": "B2", "area_percent_of_strongest": 7, "kinetic_energy_and_motion": "H 93%; stretches O–H"}], "optical_modes_by_where_symmetry_allows_them": {"Raman": "24A2", "Raman and infrared": "23A1 + 23B1 + 23B2"}, "mean_electronic_permittivity": 2.4}, "ground_state": {"method": "r²SCAN", "program": "dft", "energy_above_hull_meV_per_atom": 5, "magnetic_order": "none"}, "notes_on_the_results": {"notes": ["The line at 2735 cm⁻¹ is 84% as strong as the strongest, so a small error could make them change places.", "In the vibration at 819 cm⁻¹, with the largest move of an atom taken as 0.1 Å, the first-order changes of length include 0.00 to +0.03 Å for As–O (1.65 to 1.73 Å long, and changing most at 1.66).", "For the three strongest lines, the sites with at least 15% of the kinetic energy are: O3 (46%) and H2 (35%) in the A1 line at 819 cm⁻¹; H1 (71%) and H2 (22%) in the A1 line at 2735 cm⁻¹; H2 (52%) and O3 (32%) in the A1 line at 846 cm⁻¹. An element's sites are numbered in the structure's order.", "Polar modes are given at their transverse frequencies, with only the Raman area that is scattered within about 15 cm⁻¹ of those. Their longitudinal and oblique waves scatter at other frequencies, up to 2884 cm⁻¹, and are left out of the lines, the total and the shares."]}, "run_times": {"this_property": ["r²SCAN DFPT Γ-point phonons, permittivity and Born charges with their ground state (32 atoms, 36 k-points, further k-points of its own for the field's response): 87 s on 16 vCPUs (AMD EPYC).", "r²SCAN DFPT Raman tensors and χ⁽²⁾ with their ground state (32 atoms, 18 k-points, 36-point k-mesh for the density and further k-points of its own for the field's response): 72 s on 16 vCPUs (AMD EPYC).", "Together these used 42 vCPU-minutes."]}}